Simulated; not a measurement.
{"formula": "Nb3VMo8", "space_group": "Immm", "property": "optical response and colour of a metal", "method": {"name": "r²SCAN", "program": "dft", "known_error": "In our tests on 21 metals, its reflectance near 633 nm missed the measured one by 4 percentage points in the median, but by 19 to 28 in copper, TiN and AuAl₂, and in an earlier test by 38 in VN."}, "notes": ["The spectrum is that of independent particles, without local fields or spin–orbit coupling. The free electrons' damping isn't calculated, but taken as 0.1 eV. The transitions between bands are smeared by 0.1 eV, and their lifetimes, which would smooth peaks and dips, are left out.", "A reflectance is a flat surface's at normal incidence, and the colour is that of its mirror reflection in daylight. They and ε are means over polarisations. The film is free-standing and has that mean ε, and the sunlight is AM1.5G. The sphere is far smaller than the wavelength, and a value for a range is a mean over photon energy.", "The lowest plasmon is taken as the first energy at which ε₁ rises through zero with an ε₂ under 2, or under 5 if that zero is sharp. The strongest peak of energy loss can lie far higher. Over 8 eV ε₁ often grazes zero, so the plasmon can be many eV wide, and another zero could have counted. Its energy hasn't been tested against measurement."], "values": {"unscreened_plasma_energy_of_free_electrons_eV": 6.66, "least_unscreened_plasma_energy_over_polarisations_eV": 6.39, "polarisation_of_plasmon_and_onset": "none, as they are those of the mean ε", "lowest_plasmon_eV": 11.1, "interband_onset_eV": null, "reflectance_percent": {"450 nm": 58, "550 nm": 58, "633 nm": 59, "650 nm": 59}, "permittivity_at_633_nm": {"ε1": -0.14, "ε2": 27}, "interband_ε2": {"0.5 eV": 49, "0.75 eV": 48, "1 eV": 44, "1.25 eV": 39, "1.5 eV": 32, "2 eV": 27, "3 eV": 22, "5 eV": 19}, "plasmonic_quality_−ε1/ε2_at_633_nm": 0.01, "colour_CIELAB": {"L*": 81, "a*": -1, "b*": 0, "C*": 1}, "sunlight_absorbed_by_an_opaque_piece_percent": 34, "daylight_through_a_10_nm_film_percent": 15, "width_of_hyperbolic_range_eV": 0.0, "absorption_of_a_small_sphere_in_water_um2_per_um3": {"400 to 700 nm": 10, "700 to 1350 nm": 3.8}, "mean_interband_ε2_from_800_to_2500_nm": 43}, "structure": {"cell": {"a": 4.477, "b": 8.964, "c": 9.548}, "sites": [["Nb", "2a", 0, 0, 0], ["Nb", "4h", 0, 0.2473, 0.5], ["V", "2d", 0.5, 0, 0.5], ["Mo", "4i", 0, 0, 0.3326], ["Mo", "4j", 0.5, 0, 0.1721], ["Mo", "8l", 0, 0.2526, 0.1691]], "relaxed_in": "r²SCAN", "starting_structure": "a calculated one from the Alexandria database"}, "ground_state": {"method": "r²SCAN", "program": "dft", "energy_above_hull_meV_per_atom": 11, "magnetic_order": "none"}, "notes_on_the_results": {"notes": ["The free electrons' plasma energy is 6.66 eV (6.7 along a, 6.8 along b and 6.4 along c). The mean ε₁ first rises through zero at 1.97 eV, but with an ε₂ of 27 that is too damped to count as a plasmon. The lowest zero that is sharp, or has little loss, is the plasmon at 11.10 eV.", "The mean ε₂ of the transitions between bands is already over 1 at 0.3 eV, the lowest energy that is looked at, so no onset is given. A clear window, in which it stays under 1 just above the plasmon, is looked for only where the plasmon lies under 5 eV.", "At 633 nm, by axis, ε is 0.71 + 27i along a, −0.16 + 26i along b and −0.98 + 29i along c. Depending on the polarisation, it reflects 58% along a, 58% along b and 60% along c, a contrast of 2 points.", "The absorption of a small sphere of it in water has no strong, clear peak between 0.5 and 5 eV, but rises to 23 μm² per μm³ by 5 eV. The sphere's plasmon needs ε₁ near −3.5 and a small ε₂.", "From 3.80 eV to 4.00 eV, ε₁ is negative for one polarisation and positive for another, and that is the widest of several such stretches. But to count as hyperbolic it has to be larger in size than ε₂ in both, and no such range is 0.05 eV wide. Within that stretch it comes nearest at 3.88 eV, where ε is −0.82 + 24i along a, −0.32 + 24i along b and 0.71 + 23i along c."]}, "run_times": {"this_property": ["r²SCAN single point with independent-particle optics (12 atoms, 320 k-points, 80-point k-mesh for the optics, 202 bands, k·p interpolation between the k-points): 3.1 min on 4 vCPUs (AMD EPYC)."]}}